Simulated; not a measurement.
{"material": "amorphous SiO₂/largely crystalline HfO₂ with an oxide layer of Li", "family": "dipole layers between amorphous silica and largely crystalline hafnia", "design": {"dopant": "Li", "codopant": null, "share": 50}, "added_cations_1e14_per_cm2": {"Li": 7.26}, "method": "Learned potentials made this structure. NEP89 quenched the two films, and PET-MAD relaxed them, and then, with every mass set to 25 u, melted the middle of the stack at 5000 K, held it at 3200 K for 4.5 ps, cooled it to 1400 K in 9 ps and then to 100 K, and relaxed it. r²SCAN at 500 eV (PAW, Γ point, dipole correction) then relaxed it for up to 12 steps, towards 0.12 eV/Å. Atoms tagged 0 stayed where the potentials put them, and those tagged 2 moved as one body. The undoped stacks' and crystalline oxides' values were calculated beforehand in the DFT code, with the same PAW files. A threshold shift is the vacuum step of a blank, which is the same stack with a layer of HfO₂, less this stack's.", "check_against_measurements": "This method missed its check: for six elements, differences between mean shifts were 0.32 V off, where 0.25 was allowed and predicting no change gives 0.44. That supports a large change's direction, and not its size. The other quantities are unchecked. No measured shift was compared for Li.", "limits": "There is no silicon channel, gate metal or fixed charge, and the layer was put at the interface by hand. The potentials have no explicit long-range electrostatics. PET-MAD's energies favour large dipoles more than r²SCAN's do, so it probably exaggerates differences between layers. The slab's free faces can set its gap. The melt's height is fixed by an assumed volume for each oxide, which the added thickness mostly repeats.", "note": "This is one small glass. Its step scatters from glass to glass by 0.6 to 1.2 V, depending on the layer, so only the mean of many is a prediction. A state's shares are as the DFT code divides it among the atoms, and another division would give other shares.", "zero_of_the_shifts": "The blank only adds HfO₂ to HfO₂, which should shift nothing, yet its vacuum step lies 0.26 ± 0.05 V from that of the stack with no layer, for an unknown cause. So the zero of these shifts is unsure by about that much, and those from the blank were mostly more negative than the measured ones.", "threshold_shift_of_all_cells_V": {"mean": -0.852, "standard_error": 0.079, "cells": 126, "mean_from_the_stack_with_no_layer": -0.586}, "r2SCAN": {"vacuum_step_hafnia_less_silica_eV": 0.641, "slab_gap_eV": 3.554, "highest_filled_state_shares": {"Si": 0.0, "O": 0.93, "Hf": 0.05, "Li": 0.02}, "lowest_empty_state_shares": {"Si": 0.25, "O": 0.72, "Hf": 0.0, "Li": 0.03}, "threshold_shift_V": -2.558, "largest_force_left_eV_per_angstrom": 0.09, "dopants": {"Li": {"effective_coordination_number": 3.47, "oxygen_bond_angstrom": 1.969, "share_of_its_oxygens_on_Si": 0.64, "share_of_its_oxygens_on_Hf": 0.56}}, "Si_O_Si_bridges": 42, "oxygens_on_one_Si": 12, "O_O_bonds": 0}, "structure_from_the_learned_potentials": {"cell_angstrom": [10.5, 10.5, 27.0], "elements": "Si Si O O Si O Si O O O O O Si O O O Si O O O O Si O O Si O O O O O Si O O O O O O Si O O Si O O O Si O O O O O O Si O Si O O O Si O Si Si O Si Si Si Si Si O Si O Si O O O O Hf O Hf O O Hf O O Hf Hf Hf O Hf Hf O Hf O O O O O O O O Hf Hf O O O Hf Hf O Hf O O O O O Hf O O Hf Hf O O O Hf O O O O O Hf O O O Hf Hf O O O O Hf Hf Hf O O O O Li Li Li Li O Li O O Li O Li Li", "tags": "111011001010100101001111001110011000111011100111001000000111101000000110222122221111121121111222212122212212221121122211112111211122212211212121111111111111", "positions_angstrom": [[9.725, 7.276, 11.246], [2.851, 3.251, 13.38], [9.46, 7.824, 9.734], [8.092, 8.083, 7.592], [0.152, 2.779, 8.921], [8.694, 8.005, 12.203], [3.524, 4.917, 7.618], [3.116, 3.634, 6.673], [3.169, 6.758, 11.283], [4.098, 6.416, 5.126], [2.975, 4.078, 11.85], [0.769, 2.7, 5.697], [2.207, 7.698, 12.23], [2.774, 8.664, 6.096], [2.64, 6.227, 7.259], [7.729, 1.404, 9.414], [5.498, 5.743, 5.758], [10.281, 4.184, 9.681], [1.29, 6.825, 5.17], [4.812, 10.078, 5.69], [5.578, 9.697, 9.923], [3.648, 5.238, 10.886], [2.223, 7.141, 13.749], [3.358, 0.639, 10.545], [6.309, 0.128, 5.884], [5.06, 5.32, 7.265], [7.116, 9.899, 12.846], [4.8, 0.168, 12.696], [3.384, 4.75, 9.289], [6.863, 2.955, 7.327], [2.055, 2.389, 6.653], [5.089, 1.709, 9.034], [10.168, 6.438, 14.076], [10.346, 6.828, 7.511], [1.585, 2.335, 8.211], [8.13, 5.674, 8.605], [2.672, 1.65, 12.846], [8.777, 1.245, 10.66], [5.63, 2.768, 11.78], [6.619, 6.899, 5.702], [3.298, 0.325, 12.162], [8.216, 1.834, 12.041], [9.683, 10.054, 13.57], [3.594, 10.123, 8.125], [2.75, 7.057, 5.865], [9.202, 5.758, 11.191], [7.511, 3.958, 10.385], [10.216, 1.678, 10.016], [6.418, 1.572, 5.125], [9.166, 7.465, 5.27], [8.875, 10.149, 10.9], [3.431, 10.082, 6.519], [10.021, 4.987, 5.76], [7.791, 7.989, 5.985], [2.642, 0.963, 6.155], [6.151, 4.342, 5.151], [6.517, 0.387, 7.469], [0.997, 6.877, 14.877], [0.758, 7.597, 11.553], [4.448, 0.168, 9.396], [6.409, 4.188, 11.612], [9.66, 3.036, 7.68], [8.78, 4.826, 9.928], [9.029, 7.041, 8.431], [10.364, 6.546, 5.9], [6.956, 3.012, 5.694], [6.589, 1.735, 8.355], [8.534, 3.008, 5.298], [9.867, 3.431, 6.105], [1.476, 3.53, 14.208], [8.679, 9.614, 12.46], [7.341, 9.453, 5.432], [6.003, 7.373, 21.869], [8.395, 9.122, 19.862], [3.196, 0.372, 21.816], [6.448, 1.342, 13.008], [5.674, 2.123, 20.058], [9.812, 0.369, 20.347], [6.002, 0.373, 21.869], [3.146, 9.124, 19.86], [7.958, 5.144, 17.6], [6.51, 1.38, 14.934], [9.492, 3.822, 18.25], [2.876, 1.941, 17.814], [8.147, 5.747, 14.366], [7.147, 9.122, 21.446], [1.883, 7.751, 17.766], [8.535, 1.99, 17.732], [4.561, 7.373, 20.342], [6.695, 5.165, 15.741], [0.301, 9.142, 17.4], [2.635, 9.308, 12.377], [7.12, 0.513, 17.71], [5.674, 5.622, 20.057], [3.145, 2.124, 19.86], [0.754, 0.369, 21.872], [3.145, 5.626, 19.86], [4.199, 2.041, 16.353], [8.444, 3.873, 21.821], [5.084, 3.963, 16.129], [1.899, 5.62, 21.447], [6.003, 3.874, 21.871], [0.424, 9.121, 20.059], [3.864, 9.68, 15.878], [7.148, 5.622, 21.448], [1.898, 2.12, 21.447], [4.33, 7.31, 18.21], [7.148, 2.121, 21.448], [0.753, 3.87, 21.875], [3.194, 3.872, 21.815], [6.239, 9.024, 16.421], [1.87, 0.108, 17.61], [8.395, 2.124, 19.863], [3.399, 9.075, 17.715], [4.41, 0.348, 18.267], [3.195, 7.373, 21.818], [9.811, 7.37, 20.348], [4.562, 3.873, 20.343], [9.096, 9.413, 16.287], [1.399, 5.779, 16.02], [9.216, 5.025, 15.999], [2.896, 5.821, 17.671], [0.423, 5.62, 20.06], [7.158, 4.702, 12.917], [1.692, 3.471, 17.327], [9.67, 7.736, 18.24], [0.422, 2.121, 20.062], [5.531, 0.409, 16.441], [4.154, 3.969, 18.119], [9.686, 2.175, 16.043], [0.755, 7.37, 21.872], [1.9, 9.119, 21.446], [9.811, 3.87, 20.348], [7.632, 7.501, 14.587], [8.444, 7.373, 21.822], [8.444, 0.371, 21.82], [7.198, 6.978, 17.769], [7.82, 8.894, 17.737], [4.562, 0.374, 20.344], [0.376, 3.807, 15.899], [5.673, 9.123, 20.056], [0.858, 8.395, 15.475], [8.395, 5.624, 19.862], [4.114, 5.685, 16.172], [7.294, 9.532, 9.111], [6.755, 8.98, 14.606], [9.463, 0.52, 15.102], [5.73, 9.246, 11.71], [4.183, 3.572, 14.227], [5.765, 7.039, 16.496], [5.263, 5.229, 11.06], [9.732, 0.329, 18.297], [9.415, 8.438, 14.699], [6.936, 3.379, 17.47], [2.501, 9.171, 14.717], [4.083, 2.58, 10.557]]}, "structure_after_r2SCAN": {"cell_angstrom": [10.5, 10.5, 27.0], "elements": "Si Si O O Si O Si O O O O O Si O O O Si O O O O Si O O Si O O O O O Si O O O O O O Si O O Si O O O Si O O O O O O Si O Si O O O Si O Si Si O Si Si Si Si Si O Si O Si O O O O Hf O Hf O O Hf O O Hf Hf Hf O Hf Hf O Hf O O O O O O O O Hf Hf O O O Hf Hf O Hf O O O O O Hf O O Hf Hf O O O Hf O O O O O Hf O O O Hf Hf O O O O Hf Hf Hf O O O O Li Li Li Li O Li O O Li O Li Li", "tags": "111011001010100101001111001110011000111011100111001000000111101000000110222122221111121121111222212122212212221121122211112111211122212211212121111111111111", "positions_angstrom": [[9.736, 7.206, 11.257], [2.835, 3.09, 13.304], [9.471, 7.781, 9.744], [8.092, 8.083, 7.592], [0.16, 2.798, 8.923], [8.725, 8.018, 12.158], [3.524, 4.917, 7.618], [3.116, 3.634, 6.673], [3.203, 6.644, 11.204], [4.098, 6.416, 5.126], [2.963, 3.931, 11.764], [0.769, 2.7, 5.697], [2.239, 7.559, 12.154], [2.774, 8.664, 6.096], [2.64, 6.227, 7.259], [7.754, 1.394, 9.376], [5.498, 5.743, 5.758], [10.297, 4.217, 9.656], [1.29, 6.825, 5.17], [4.812, 10.078, 5.69], [5.64, 9.678, 9.91], [3.649, 5.115, 10.845], [2.234, 6.946, 13.643], [3.39, 0.529, 10.535], [6.309, 0.128, 5.884], [5.06, 5.32, 7.265], [7.186, 9.909, 12.865], [4.828, 0.077, 12.69], [3.357, 4.684, 9.247], [6.863, 2.955, 7.327], [2.055, 2.389, 6.653], [5.082, 1.683, 9.009], [10.167, 6.218, 13.841], [10.346, 6.828, 7.511], [1.585, 2.335, 8.211], [8.13, 5.674, 8.605], [2.632, 1.494, 12.784], [8.779, 1.257, 10.64], [5.622, 2.599, 11.594], [6.619, 6.899, 5.702], [3.324, 0.187, 12.144], [8.227, 1.809, 12.03], [9.831, 10.016, 13.413], [3.594, 10.123, 8.125], [2.75, 7.057, 5.865], [9.12, 5.719, 11.194], [7.52, 3.875, 10.282], [10.22, 1.703, 10.017], [6.418, 1.572, 5.125], [9.166, 7.465, 5.27], [8.83, 10.144, 10.811], [3.431, 10.082, 6.519], [10.021, 4.987, 5.76], [7.791, 7.989, 5.985], [2.642, 0.963, 6.155], [6.151, 4.342, 5.151], [6.517, 0.387, 7.469], [0.958, 6.665, 14.704], [0.792, 7.484, 11.468], [4.49, 0.13, 9.384], [6.389, 4.024, 11.493], [9.66, 3.036, 7.68], [8.768, 4.805, 9.904], [9.029, 7.041, 8.431], [10.364, 6.546, 5.9], [6.956, 3.012, 5.694], [6.589, 1.735, 8.355], [8.534, 3.008, 5.298], [9.867, 3.431, 6.105], [1.48, 3.387, 14.135], [8.728, 9.623, 12.39], [7.341, 9.453, 5.432], [5.943, 7.15, 21.652], [8.336, 8.899, 19.644], [3.136, 0.149, 21.599], [6.437, 1.331, 12.992], [5.614, 1.9, 19.841], [9.753, 0.146, 20.13], [5.943, 0.15, 21.652], [3.086, 8.901, 19.642], [7.908, 4.98, 17.45], [6.435, 1.461, 14.905], [9.457, 3.605, 18.023], [2.776, 1.708, 17.619], [8.117, 5.545, 14.233], [7.087, 8.899, 21.229], [1.827, 7.543, 17.55], [8.448, 1.784, 17.531], [4.501, 7.15, 20.125], [6.68, 4.978, 15.6], [0.237, 8.918, 17.207], [2.674, 9.161, 12.329], [7.03, 0.31, 17.519], [5.614, 5.399, 19.84], [3.085, 1.901, 19.643], [0.694, 0.146, 21.655], [3.085, 5.403, 19.643], [4.082, 1.83, 16.159], [8.384, 3.651, 21.604], [5.093, 3.711, 15.993], [1.839, 5.397, 21.23], [5.943, 3.651, 21.654], [0.364, 8.898, 19.842], [3.784, 9.485, 15.671], [7.088, 5.399, 21.23], [1.839, 1.897, 21.23], [4.28, 7.085, 17.978], [7.088, 1.899, 21.23], [0.693, 3.648, 21.658], [3.134, 3.649, 21.598], [6.162, 8.841, 16.208], [1.792, -0.103, 17.392], [8.335, 1.901, 19.646], [3.344, 8.838, 17.504], [4.339, 0.132, 18.05], [3.135, 7.15, 21.601], [9.751, 7.147, 20.13], [4.502, 3.651, 20.126], [9.031, 9.223, 16.068], [1.353, 5.592, 15.86], [9.205, 4.924, 15.867], [2.863, 5.579, 17.461], [0.363, 5.398, 19.843], [7.123, 4.435, 12.832], [1.64, 3.306, 17.212], [9.596, 7.516, 18.016], [0.363, 1.898, 19.845], [5.437, 0.221, 16.262], [4.132, 3.749, 17.927], [9.619, 2.009, 15.844], [0.695, 7.147, 21.655], [1.84, 8.896, 21.229], [9.751, 3.647, 20.131], [7.623, 7.302, 14.381], [8.384, 7.15, 21.605], [8.385, 0.148, 21.603], [7.117, 6.804, 17.594], [7.754, 8.711, 17.53], [4.503, 0.151, 20.127], [0.302, 3.644, 15.82], [5.614, 8.9, 19.839], [0.776, 8.186, 15.275], [8.335, 5.402, 19.645], [4.076, 5.411, 15.967], [7.429, 9.602, 9.261], [6.737, 8.767, 14.467], [9.537, 0.346, 14.991], [5.809, 9.221, 11.715], [4.236, 3.344, 14.045], [5.673, 6.827, 16.353], [5.265, 5.098, 10.979], [9.647, 0.11, 18.074], [9.406, 8.274, 14.502], [6.882, 3.201, 17.332], [2.397, 9.006, 14.571], [3.992, 2.467, 10.578]]}, "run_times": ["melt and quench of 2 cells with the learned potential PET-MAD, 64 runs (156 atoms): 1,979 to 5,468 s each on 4 vCPUs (AMD EPYC, Intel Xeon).", "r²SCAN relaxation, 126 runs (156 atoms): 79 to 797 s each on 16 vCPUs (AMD EPYC, Intel Xeon).", "HSE06 single point, 4 runs (156 atoms): 360 to 636 s each on 16 vCPUs (AMD EPYC, Intel Xeon)."]}